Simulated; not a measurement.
{"title": "Selective deposition: H₂ [hydrogen] on what Ru(acac)₂(CO)₂ [bis(acetylacetonato)dicarbonylruthenium] leaves on β-Si₃N₄(0001) with 6.0 OH and 6.0 NH per nm²", "notation": "A star marks what is bound to the surface. acac is acetylacetonato and CO is carbonyl. Where an atom is called the face's, it may be the fragment's.", "series": [{"series": "Selective deposition: H₂ [hydrogen] on what Ru(acac)₂(CO)₂ [bis(acetylacetonato)dicarbonylruthenium] leaves on each surface", "what_changes": "the surface"}, {"series": "Selective deposition: H₂ [hydrogen] on what each precursor leaves on β-Si₃N₄(0001) with 6.0 OH and 6.0 NH per nm²", "what_changes": "the precursor"}, {"series": "Selective deposition: each co-reactant on what Ru(acac)₂(CO)₂ [bis(acetylacetonato)dicarbonylruthenium] leaves on β-Si₃N₄(0001) with 6.0 OH and 6.0 NH per nm²", "what_changes": "the co-reactant"}], "method": {"slab": "The slab was cut from the bulk crystal, with five atomic planes. Its lowest layers are held at the bulk's places, and their cut bonds are capped with H. Its top was annealed with the learned potential PET-MAD-S 1.6, and r²SCAN+rVV10 then chose among several forms. It carries the product of the fastest first reaction that was found, O–H* + Ru(acac)₂(CO)₂ → O–Ru(acac)(CO)₂* + Hacac. For this record DFT relaxed all but the 60 held atoms of the slab's 168 (RuSi₄₅C₇H₄₂N₆₀O₁₃), in a periodic cell of 13.16 by 13.16 Å at 120° (1.50 nm²) that is 27.5 Å high.", "dft": "Plane-wave PAW DFT, with a cutoff of 540 eV (around which the plane waves fade out), the Γ point alone, Gaussian smearing of 0.01 eV and a dipole correction. Each gas is one molecule in a box, at the same cutoff. Structures were converged on r²SCAN+rVV10's own forces, to 0.03 eV/Å unless a doubt says otherwise, by our optimiser, in which a learned potential only chooses the next point. Each energy is then a single point with a search for lower electronic states, magnetic ones included. The values in HSE06-D3(BJ), optB88-vdW, rev-vdW-DF2 and ωB97M-V are such single points on r²SCAN+rVV10's structures, and not those methods' own minima or saddles.", "search_for_poses": "The bound state is the lowest unreacted one that the searches for reactions met, so only places near the reacting sites were tried.", "search_for_reactions": "The sorts of reaction were chosen by rule, from the molecule's groups and the face's sites. Each was searched with the potential PET-MAD (PET-MAD-S 1.6, learned from r²SCAN without spin), with D3(BJ) added, from many docked starts at a few sites of each kind, by climbing from half-made bonds and by driving them. A second search with a learned potential proposed further paths. DFT followed the likeliest paths of the likeliest sorts, going by their tops and by how firmly their products are held. A product is its own path's, and a lower one may lie at another site. A saddle has a negative curvature in DFT, and was followed down on both sides. No barrier was searched for between the gas, the bound state and a path's own start. A lower path, or another reaction altogether, may exist.", "warnings": "The optimiser's points go through the program's interface for dynamics, which can warn of a trajectory's energy whenever the search jumps to an unrelated structure. A real change of electronic state at a given structure shows against its single point, and is then listed as a doubt.", "states": "All of these are r²SCAN+rVV10's, unless a key names another method. An atom's number is its place in the cell, and a bonded neighbour is any atom within about 1.3 times the sum of the covalent radii, which at a saddle can be a mere contact. Energies count from the surface before the step, with any arriving gas far away. An imaginary wavenumber is from DFT's curvature along a direction that the optimiser's model gave, so its size is a lower limit. A slab's gap and edges are those of the whole thin slab at its k-points, surface states and underside included, so they aren't the material's own. Where a molecule has no bound empty level, its LUMO is a state of its box. The dipole is the whole cell's, and is positive where its positive end is on top. Lists of vibrations hold the other atoms still, and so can give a smaller imaginary one. Positions are those of the molecule and the atoms that hold it, with the vacuum along +z."}, "known_errors": ["This method's transition states missed our check against measurements: r²SCAN+rVV10 put 18 of 19, mostly of small molecules on silicon and metals, lower against the gas than experiments do, and was off by 0.38 eV on average (76% of their mean size, or 3.7 decades in a rate at 250 °C), and rev-vdW-DF2 by 0.30 eV (59%). A second check judged r²SCAN+rVV10's mean errors by pass marks that we fixed beforehand. Its measurements are mostly of small molecules, and its desorptions mostly of weakly bound ones, near 200 K. The 55 free-energy barriers to desorption from metals were 22% off, mostly too high, which passes, but is no better than guessing one value for all (rev-vdW-DF2 was 30% off, mostly too low, and misses). Without Au and Ag r²SCAN+rVV10's error is 32%, which would miss. The 31 on bare oxides and graphite were 18% off, which passes (rev-vdW-DF2 was 29% off, and misses). The 20 prefactors of desorption were 1.5 decades off, mostly too high, which only just passes, but is no better than guessing one value for all. The 16 free-energy barriers to a first reaction on metals were 26% off, mostly too low, which misses (rev-vdW-DF2 was 26% off, mostly too low, and misses). The 14 free-energy barriers to a layer's decomposition on metals were 51% off, mostly too high, which misses, and is no better than guessing one value for all (rev-vdW-DF2 was 50% off, and misses). The worst was four times too high, in a perfect layer that left its fragments no free site, and 3 more layers gave no value. The 10 chances that a precursor reacts at a collision were 4.2 decades off, too high in 8, which misses, and is no better than guessing one value for all (rev-vdW-DF2 was 4.0 decades off, too high in 8, and misses). About half of those references are our estimates from the dose that saturates a face, whereas the calculation is for its best site. The 12 chances that H₂ or CH₄ reacts at a collision with a metal were 1.6 decades off, too high in 12, which passes (rev-vdW-DF2 was 1.0 decades off, too high in 10, and passes). The 43 full layers' densities were 27% off, which misses. On metals the outcome was right for 42 of 43 molecules that react on heating, and 18 of 27 that leave whole, which misses. Another 5 of its slowest cases hadn't ended. No rate was checked for a precursor of Mo, Ru or Hf, on a native oxide, or for any precursor on a layer.", "In r²SCAN+rVV10, 39 bound states moved by 0.02 eV on average (1% of the binding), and by 0.2 eV at most. The tops of 34 fastest reactions moved by 0.11 eV (11% of the barrier): four were lower by 0.1 to 0.5 eV, and three were higher, the worst by 0.8 and 1.2 eV. Once a slower reaction's top fell by 0.5 eV, which made it the fastest. Both searches share their potentials and their rules for sites, so they can miss the same path.", "Outside the rates, energies are electronic ones, extrapolated to no smearing, with no zero-point, thermal or entropy terms and no spin–orbit coupling. They hold for this slab and coverage, and the slab's size wasn't varied for this case.", "The face is one ideal slab, without steps, defects or impurities other than any that its description names, and it carries one such molecule in each cell.", "These are calculated steps on ideal slabs, and no forecast of whether or where a film grows, even where the methods agree. A rule that we built on such steps called 22 of 50 published cases of selective deposition rightly (44%), where always saying “no selectivity” gets 25.", "The hydroxylated Si₃N₄ slab isn't in its lowest form. The values here count from the slab as it was prepared, unless they say otherwise."], "doubts": ["The fragment is taken as given. By r²SCAN+rVV10 at 250 °C and 10 Pa it forms at 10^-6.0 s⁻¹ for each site. That first reaction has doubts of its own."], "binding": {"value": {"quantity": "adsorption energy, which is negative where it binds. With its sign turned it's the barrier to desorption, if none lies in the way of adsorption", "eV": {"r²SCAN+rVV10": -0.39, "HSE06-D3(BJ)": -0.5, "optB88-vdW": -0.33, "rev-vdW-DF2": -0.33, "ωB97M-V": -0.4}, "agreement": "The slab's 5 methods with dispersion agree on the sign, and span 0.17 eV, or 44% of r²SCAN+rVV10's value."}, "held_by": "2 bonds between its H and the face's Ru", "shortest_distances_Å": {"its H to the face's Ru": 1.74}, "its_most_stretched_bond": "H–H, by 14%", "states": {"the surface alone": {"bonded_neighbours_Å": {"Ru150": "C165 1.82, C167 1.85, O157 2.04, O133 2.09, O153 2.10"}, "bader_charges_e": {"Ru150": 1.33}, "gap_eV": {"r²SCAN+rVV10": 3.37, "HSE06-D3(BJ)": 4.45}, "band_edges_from_the_vacuum_eV": {"r²SCAN+rVV10": {"highest_filled": -6.02, "lowest_empty": -2.66}, "HSE06-D3(BJ)": {"highest_filled": -6.6, "lowest_empty": -2.14}}, "dipole_e_Å": -0.72}, "the free molecule": {"bonded_neighbours_Å": {"H169": "H170 0.74", "H170": "H169 0.74"}, "bader_charges_e": {"H169": 0.0, "H170": 0.0}, "homo_lumo_gap_eV": {"r²SCAN+rVV10": 10.91, "HSE06-D3(BJ)": 11.49}}, "the bound molecule": {"bonded_neighbours_Å": {"Ru150": "H169 1.74, H170 1.74, C167 1.87, C165 1.89, O133 2.02, O157 2.08, O153 2.08", "H169": "H170 0.84, Ru150 1.74", "H170": "H169 0.84, Ru150 1.74"}, "bader_charges_e": {"Ru150": 1.34, "H169": 0.03, "H170": 0.02, "sum over the atoms from the gas": 0.06}, "gap_eV": {"r²SCAN+rVV10": 3.15, "HSE06-D3(BJ)": 4.19}, "dipole_e_Å": -0.24}}, "vibrations": {"method": "r²SCAN+rVV10, harmonic, with imaginary wavenumbers written as negative", "moving_atoms": "H2", "zero_point_energy_less_the_reactants_eV": 0.18, "wavenumbers_per_cm": [3051, 1750, 1051, 622, 584, 294]}, "positions_Å": "O133 2.14 1.37 14.30; Ru150 2.03 1.72 16.28; O153 4.06 1.31 16.35; O157 1.67 -0.33 16.36; C165 2.32 3.59 16.28; C167 0.21 2.14 16.34; H169 2.38 2.07 17.95; H170 1.83 1.43 17.99"}, "reactions": [{"sort": "transfer of its hydrogen to the fragment's acac", "equation": "Ru(acac)(CO)₂* + H₂ → RuH(CO)₂* + Hacac", "reacting_bonds": {"where_the_path's_search_began": "at the grafted Ru, with the molecule's hydrogen going straight to the acac", "bonds_to_form": ["H170–O157", "Ru150–H169"], "bonds_to_break": ["H169–H170"], "bonds_free_to_break_or_stay": ["Ru150–O153", "Ru150–O157"]}, "outcome": "One saddle was found on the path.", "values": [{"quantity": "barrier, from the bound molecule to the highest saddle", "eV": {"r²SCAN+rVV10": 0.81, "HSE06-D3(BJ)": 0.77, "optB88-vdW": 0.8, "rev-vdW-DF2": 0.75, "ωB97M-V": 0.92}, "agreement": "The slab's 5 methods with dispersion span 0.17 eV, or 21% of r²SCAN+rVV10's value."}, {"quantity": "energy of the highest saddle, from the reactants apart", "eV": {"r²SCAN+rVV10": 0.42, "HSE06-D3(BJ)": 0.27, "optB88-vdW": 0.47, "rev-vdW-DF2": 0.42, "ωB97M-V": 0.52}, "agreement": "The slab's 5 methods with dispersion agree on the sign, and span 0.25 eV, or 60% of r²SCAN+rVV10's value."}, {"quantity": "reaction energy with all the products on the surface, from the reactants apart", "eV": {"r²SCAN+rVV10": -0.56, "HSE06-D3(BJ)": -0.87, "optB88-vdW": -0.5, "rev-vdW-DF2": -0.54, "ωB97M-V": -0.55}, "agreement": "The slab's 5 methods with dispersion agree on the sign, and span 0.37 eV, or 66% of r²SCAN+rVV10's value."}, {"quantity": "reaction energy with the by-product in the gas, from the reactants apart", "eV": {"r²SCAN+rVV10": 0.76, "HSE06-D3(BJ)": 0.33, "optB88-vdW": 0.95, "rev-vdW-DF2": 0.68, "ωB97M-V": 0.72}, "agreement": "The slab's 5 methods with dispersion agree on the sign, and span 0.62 eV, or 82% of r²SCAN+rVV10's value."}, {"quantity": "desorption energy of the by-product, which includes the surface's relaxation afterwards, with no barrier searched for", "eV": {"r²SCAN+rVV10": 1.32, "HSE06-D3(BJ)": 1.2, "optB88-vdW": 1.45, "rev-vdW-DF2": 1.23, "ωB97M-V": 1.28}, "agreement": "The slab's 5 methods with dispersion agree on the sign, and span 0.25 eV, or 19% of r²SCAN+rVV10's value."}], "states": [{"state": "the path's start", "is": "a minimum", "energy_eV": -0.39, "lengths_Å": {"H170–O157": 2.4, "Ru150–H169": 1.74, "H169–H170": 0.84, "Ru150–O153": 2.08, "Ru150–O157": 2.08}, "bonded_neighbours_Å": {"Ru150": "H169 1.74, H170 1.74, C167 1.87, C165 1.89, O133 2.02, O157 2.08, O153 2.08", "O153": "C152 1.28, Ru150 2.08", "O157": "C155 1.28, Ru150 2.08", "H169": "H170 0.84, Ru150 1.74", "H170": "H169 0.84, Ru150 1.74"}, "bader_charges_e": {"Ru150": 1.34, "O153": -1.19, "O157": -1.17, "H169": 0.03, "H170": 0.02, "sum over the atoms from the gas": 0.06}, "gap_eV": {"r²SCAN+rVV10": 3.15, "HSE06-D3(BJ)": 4.19}, "dipole_e_Å": -0.24, "other_bonds_since_the_reactants": "Ru150–H170 formed"}, {"state": "the saddle", "is": "a saddle", "energy_eV": 0.42, "lengths_Å": {"H170–O157": 1.27, "Ru150–H169": 1.68, "H169–H170": 1.09, "Ru150–O153": 2.09, "Ru150–O157": 2.25}, "angles_deg": {"H169–H170–O157": 161, "Ru150–O157–H170": 51, "H170–H169–Ru150": 76, "O153–Ru150–H169": 89, "O157–Ru150–H169": 71}, "imaginary_wavenumber_per_cm": 1127, "bonded_neighbours_Å": {"Ru150": "H169 1.68, H170 1.76, C165 1.84, C167 1.86, O133 2.06, O153 2.09, O157 2.25", "O153": "C152 1.26, Ru150 2.09", "O157": "C155 1.33, Ru150 2.25", "H169": "Ru150 1.68", "H170": "Ru150 1.76"}, "bader_charges_e": {"Ru150": 1.22, "O153": -1.19, "O157": -1.15, "H169": -0.21, "H170": 0.38}, "gap_eV": {"r²SCAN+rVV10": 2.77, "HSE06-D3(BJ)": 3.78}, "dipole_e_Å": -0.33}, {"state": "the path's end", "is": "a minimum", "energy_eV": -0.56, "lengths_Å": {"H170–O157": 0.99, "Ru150–H169": 1.55, "H169–H170": 3.26, "Ru150–O153": 2.14, "Ru150–O157": 4.43}, "bonded_neighbours_Å": {"Ru150": "H169 1.55, C167 1.83, C165 1.84, O133 2.03, O153 2.14", "O153": "C152 1.28, Ru150 2.14", "O157": "H170 0.99, C155 1.31", "H169": "Ru150 1.55", "H170": "O157 0.99"}, "bader_charges_e": {"Ru150": 1.01, "O153": -1.21, "O157": -1.18, "H169": -0.04, "H170": 0.65}, "gap_eV": {"r²SCAN+rVV10": 2.79, "HSE06-D3(BJ)": 3.76}, "dipole_e_Å": -0.53}, {"state": "the surface after the step", "is": "a minimum", "lengths_Å": {"Ru150–H169": 1.54}, "bonded_neighbours_Å": {"Ru150": "H169 1.54, C167 1.82, C165 1.86, O133 1.99, N103 2.40", "H169": "Ru150 1.54"}, "bader_charges_e": {"Ru150": 0.95, "H169": -0.06}, "gap_eV": {"r²SCAN+rVV10": 3.31, "HSE06-D3(BJ)": 4.37}, "band_edges_from_the_vacuum_eV": {"r²SCAN+rVV10": {"highest_filled": -6.77, "lowest_empty": -3.46}, "HSE06-D3(BJ)": {"highest_filled": -7.38, "lowest_empty": -3.0}}, "dipole_e_Å": -1.36, "other_bonds_since_the_reactants": "N103–Ru150 formed"}, {"state": "the leaving gas", "is": "a molecule of C₅H₈O₂", "lengths_Å": {"H170–O157": 1.04}, "bonded_neighbours_Å": {"O153": "C152 1.25", "O157": "H170 1.04, C155 1.31", "H170": "O157 1.04"}, "bader_charges_e": {"O153": -1.2, "O157": -1.2, "H170": 0.65}, "homo_lumo_gap_eV": {"r²SCAN+rVV10": 4.03, "HSE06-D3(BJ)": 4.89}}], "vibrations_at_its_top": {"method": "r²SCAN+rVV10, harmonic, with imaginary wavenumbers written as negative", "moving_atoms": "C5H9O2", "zero_point_energy_less_the_reactants_eV": 0.11, "wavenumbers_per_cm": [3201, 3149, 3145, 3100, 3098, 3030, 3021, 1954, 1696, 1626, 1551, 1485, 1482, 1458, 1448, 1417, 1380, 1376, 1278, 1214, 1074, 1048, 1037, 1024, 1018, 961, 946, 913, 828, 737, 682, 649, 569, 549, 425, 417, 260, 238, 217, 179, 170, 148, 130, 117, 106, 71, 53, -1119]}, "positions_Å": {"the saddle": "O133 2.09 1.34 14.30; Ru150 1.88 1.69 16.31; C151 5.58 -0.63 16.72; C152 4.11 -0.34 16.67; O153 3.79 0.84 16.34; C154 3.23 -1.40 17.01; C155 1.86 -1.39 17.07; C156 1.09 -2.63 17.38; O157 1.09 -0.33 16.88; H158 6.13 0.07 16.09; H159 5.79 -1.66 16.45; H160 5.92 -0.49 17.75; H161 3.70 -2.35 17.20; H162 1.74 -3.48 17.54; H163 0.47 -2.46 18.26; H164 0.42 -2.83 16.54; C165 2.49 3.42 16.51; C167 0.17 2.42 16.32; H169 1.84 1.58 17.99; H170 1.43 0.63 17.64", "the surface after the step": "N103 2.17 -1.08 13.06; O133 2.21 1.48 14.28; Ru150 1.95 -0.22 15.29; C165 2.00 -1.87 16.14; C167 1.94 0.55 16.94; H169 0.42 -0.33 15.49"}}], "rates": {"about": "Rates are by transition-state theory, from each named method's energies on r²SCAN+rVV10's structures, with a value for each temperature. The spread is the range of the methods' logarithms. rev-vdW-DF2 and optB88-vdW are close kin, so their agreement shows little. Gases are ideal, with their translation, rigid rotation, symmetry number and spin. Calculated vibrations are r²SCAN+rVV10's harmonic ones, of the whole molecule and of the surface's light atoms that it engages. A small imaginary one counts as real, and any under 50 cm⁻¹ is raised to that. Every site is taken to cover 0.2 nm², to match the calculated one, to ignore its neighbours and to trap each molecule that strikes it while it's empty. Desorption follows from that by detailed balance. “At once” marks a constant over kT/h, about 10¹³ s⁻¹, where this theory fails and no spread is given. A reaction's rate is how fast an unreacted site is converted for good, if that were its only reaction. A product can fall back until its by-product leaves, or until a further step uses it up, which is assumed to take a second. Only the time that a site spends unreacted is counted, so a rate can exceed that step's. The rate includes the wait for a molecule, so it can't exceed the collisions, and methods that all reach that limit may still differ on the barrier. Tunnelling, other conformers and a weakly bound molecule's free gliding are left out, so the spread isn't the whole error. These are single steps on an ideal face, and not rates of growth.", "celsius": [150, 250, 350, 450], "gas_pressure_Pa": 10, "log10_collisions_with_a_site_per_second": [5.3, 5.2, 5.2, 5.1], "the_whole_molecule": {"vibrations": "calculated", "entropy_of_adsorption_J_per_mol_K_at_250_C_and_1_bar": -124, "desorption": {"log10_prefactor_per_second_at_250_C": 15.5, "arrhenius_activation_energy_eV_at_250_C": {"r²SCAN+rVV10": 0.27, "HSE06-D3(BJ)": 0.38, "ωB97M-V": 0.28}, "log10_rate_constant_per_second": {"r²SCAN+rVV10": [12.2, 12.8, "at once", "at once"], "rev-vdW-DF2": [12.9, "at once", "at once", "at once"], "optB88-vdW": ["at once", "at once", "at once", "at once"], "HSE06-D3(BJ)": [10.9, 11.8, 12.4, 12.8], "ωB97M-V": [12.1, 12.8, "at once", "at once"]}}, "log10_share_of_sites_taken_if_it_did_not_react": {"r²SCAN+rVV10": [-7.0, -7.6, -8.1, -8.4], "rev-vdW-DF2": [-7.7, -8.2, -8.6, -8.8], "optB88-vdW": [-7.7, -8.2, -8.6, -8.9], "HSE06-D3(BJ)": [-5.7, -6.6, -7.2, -7.7], "ωB97M-V": [-6.9, -7.6, -8.0, -8.4], "spread": [2.0, 1.6, 1.4, 1.2]}}, "reactions": [{"equation": "Ru(acac)(CO)₂* + H₂ → RuH(CO)₂* + Hacac", "vibrations": "calculated", "over_its_transition_state_from_the_bound_molecule": {"log10_prefactor_per_second_at_250_C": 12.7, "arrhenius_activation_energy_eV_at_250_C": {"r²SCAN+rVV10": 0.75, "rev-vdW-DF2": 0.69, "optB88-vdW": 0.74, "HSE06-D3(BJ)": 0.71, "ωB97M-V": 0.86}, "log10_rate_constant_per_second": {"r²SCAN+rVV10": [3.8, 5.5, 6.7, 7.5], "rev-vdW-DF2": [4.5, 6.1, 7.2, 7.9], "optB88-vdW": [3.9, 5.6, 6.7, 7.6], "HSE06-D3(BJ)": [4.3, 5.9, 7.0, 7.8], "ωB97M-V": [2.5, 4.4, 5.8, 6.7], "spread": [2.0, 1.7, 1.4, 1.2]}}, "log10_reverse_rate_constant_per_second": {"r²SCAN+rVV10": [2.2, 4.1, 5.4, 6.4], "rev-vdW-DF2": [2.4, 4.3, 5.6, 6.5], "optB88-vdW": [2.2, 4.1, 5.5, 6.4], "HSE06-D3(BJ)": [0.3, 2.6, 4.1, 5.3], "ωB97M-V": [1.1, 3.2, 4.7, 5.7], "spread": [2.1, 1.7, 1.5, 1.2]}, "desorption_of_its_by_product": {"log10_prefactor_per_second_at_250_C": 17.9, "arrhenius_activation_energy_eV_at_250_C": {"r²SCAN+rVV10": 1.18, "rev-vdW-DF2": 1.09, "optB88-vdW": 1.31, "HSE06-D3(BJ)": 1.06, "ωB97M-V": 1.13}, "log10_rate_constant_per_second": {"r²SCAN+rVV10": [3.8, 6.5, 8.4, 9.6], "rev-vdW-DF2": [4.9, 7.4, 9.1, 10.3], "optB88-vdW": [2.3, 5.3, 7.3, 8.7], "HSE06-D3(BJ)": [5.3, 7.7, 9.3, 10.5], "ωB97M-V": [4.4, 7.0, 8.7, 10.0], "spread": [3.0, 2.4, 2.0, 1.8]}}, "log10_chance_that_a_colliding_molecule_reacts_before_it_leaves": {"r²SCAN+rVV10": [-8.4, -7.3, -6.6, -6.0], "rev-vdW-DF2": [-8.4, -7.3, -6.6, -6.1], "optB88-vdW": [-9.3, -7.9, -7.0, -6.4], "HSE06-D3(BJ)": [-6.7, -5.9, -5.4, -5.0], "ωB97M-V": [-9.7, -8.3, -7.4, -6.8], "spread": [3.0, 2.4, 2.0, 1.8]}, "log10_rate_per_site_per_second": {"r²SCAN+rVV10": [-3.2, -2.1, -1.4, -0.9], "rev-vdW-DF2": [-3.2, -2.1, -1.4, -0.9], "optB88-vdW": [-4.1, -2.7, -1.9, -1.3], "HSE06-D3(BJ)": [-1.4, -0.7, -0.2, 0.1], "ωB97M-V": [-4.4, -3.1, -2.3, -1.6], "spread": [3.0, 2.4, 2.1, 1.7]}}]}, "notes_on_the_results": {"doubts": ["The crystal's own narrow channels run straight through the slab, to its held back. Its lowest empty level lies at its back."]}, "run_times": ["r²SCAN+rVV10 relaxation, with the learned potential PET-MAD choosing the steps, 5 runs (155 to 170 atoms): 155 to 557 s each on 16 vCPUs (AMD EPYC, Intel Xeon).", "r²SCAN+rVV10 single point, with a search for lower electronic states, 8 runs (155 to 170 atoms): 74 to 398 s each on 16 vCPUs (AMD EPYC, Intel Xeon).", "r²SCAN+rVV10 relaxation of a molecule in the DFT code, with the learned potential PET-MAD choosing the steps, 2 runs (2 to 15 atoms): 13 to 65 s each on 8 vCPUs (AMD EPYC).", "r²SCAN+rVV10 single point of a molecule in the DFT code, with a search for lower electronic states, 2 runs (2 to 15 atoms): 18 to 73 s each on 8 vCPUs (AMD EPYC).", "search for the step's paths with the learned potential PET-MAD and D3(BJ) (170 atoms): 6,149 s on 16 vCPUs (AMD EPYC).", "first guesses at the step's saddles with the learned potential PET-MAD and D3(BJ) (170 atoms): 657 s on 16 vCPUs (AMD EPYC).", "searches for saddles and their ends with a learned potential, and not DFT, 3 runs (170 atoms): 44 to 621 s each on one shared H100.", "turning groups about their bonds, with no energies: 4 s on 4 vCPUs (AMD EPYC).", "checks of the proposed structures with the learned potential PET-MAD and D3(BJ) (170 atoms): 759 s on 8 vCPUs (AMD EPYC).", "r²SCAN+rVV10 search for saddles and their ends in the DFT code, with the learned potential PET-MAD choosing the steps (170 atoms): 3,038 s on 32 vCPUs (AMD EPYC).", "anneals by molecular dynamics, and relaxations with a learned potential, and not DFT (155 atoms): 79 s on one shared H100.", "rev-vdW-DF2 single point of a molecule in the DFT code, with a search for lower electronic states, 2 runs (2 to 15 atoms): 10 to 23 s each on 8 vCPUs (AMD EPYC).", "optB88-vdW single point of a molecule in the DFT code, with a search for lower electronic states, 2 runs (2 to 15 atoms): 10 to 23 s each on 8 vCPUs (AMD EPYC).", "HSE06-D3(BJ) single point of a molecule in the DFT code, with a search for lower electronic states, 2 runs (2 to 15 atoms): 9 to 34 s each on 8 vCPUs (AMD EPYC).", "ωB97M-V single point of a molecule in the DFT code, with a search for lower electronic states, 2 runs (2 to 15 atoms): 25 to 89 s each on 8 vCPUs (AMD EPYC).", "rev-vdW-DF2 single point, with a search for lower electronic states (168 atoms): 156 s on 16 vCPUs (Intel Xeon).", "optB88-vdW single point, with a search for lower electronic states (168 atoms): 109 s on 16 vCPUs (Intel Xeon).", "HSE06-D3(BJ) single point, with a search for lower electronic states (168 atoms): 508 s on 16 vCPUs (Intel Xeon).", "ωB97M-V single point, with a search for lower electronic states (168 atoms): 2,121 s on 16 vCPUs (Intel Xeon).", "rev-vdW-DF2 single points on 4 structures in the DFT code, with a search for lower electronic states (170 atoms): 466 s on 16 vCPUs (Intel Xeon).", "optB88-vdW single points on 4 structures in the DFT code, with a search for lower electronic states (170 atoms): 274 s on 16 vCPUs (AMD EPYC).", "HSE06-D3(BJ) single points on 4 structures in the DFT code, with a search for lower electronic states (170 atoms): 861 s on 16 vCPUs (AMD EPYC).", "ωB97M-V single points on 4 structures in the DFT code, with a search for lower electronic states (170 atoms): 4,817 s on 16 vCPUs (Intel Xeon).", "r²SCAN+rVV10 force constants by finite differences in the DFT code, 7 runs (155 to 170 atoms): 153 to 1,495 s each on 16 vCPUs (AMD EPYC, Intel Xeon).", "r²SCAN+rVV10 force constants by finite differences in the DFT code, 2 runs (2 to 15 atoms): 25 to 1,227 s each on 8 vCPUs (AMD EPYC, Intel Xeon)."]}